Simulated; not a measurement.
{"formula": "Sr6Nb2O11", "space_group": "P1", "property": "elastic stiffness", "method": {"name": "r²SCAN, from the stresses under strains of about 1% with the atoms relaxed, at 0 K", "program": "dft", "known_error": "In our tests of r²SCAN on semiconductors and insulators without moments, the bulk modulus was typically 6% from the measured one (167 crystals), and the shear modulus 4%, mostly too high (57)."}, "notes": ["The constants are the independent ones, in Voigt's notation, with x along a and y in the plane of a and b.", "The first three moduli are a polycrystal's, as Hill's means of Reuss's and Voigt's bounds, and they give the sound speeds and the Debye temperature. The hydrostatic bulk modulus is a single crystal's, in the limit of zero pressure. The minimum conductivity is Cahill's estimate of what vibrations alone would carry in the same solid fully disordered, at high temperature, and isn't the crystal's.", "An elastically stable crystal can still have unstable vibrations.", "The remaining notes are on the crystal's structure and ground state.", "In a wide-gap oxide of Ti, V, Nb, Ta, Mo or W, the gap in r²SCAN is typically 0 to 15% below the measured edge of absorption, by our tests."], "values": {"bulk_modulus_GPa": 99.0, "shear_modulus_GPa": 49.2, "young_modulus_GPa": 127, "poisson_ratio": 0.29, "elastically_stable": true, "elastic_constants_GPa": {"C11": 152, "C12": 67.2, "C13": 61.9, "C22": 160, "C23": 62.6, "C33": 203, "C44": 50.9, "C55": 46.0, "C66": 44.5, "C14": -1.3, "C15": 1.7, "C16": 4.2, "C24": 4.2, "C25": 2.0, "C26": 6.7, "C34": -3.6, "C35": -3.4, "C36": 0.9, "C45": 1.8, "C46": 0.4, "C56": 0.0}, "density_g_per_cm3": 5.03, "hydrostatic_bulk_modulus_GPa": 98.3, "bulk_modulus_bounds_GPa": [98.3, 99.8], "shear_modulus_bounds_GPa": [48.5, 49.8], "universal_anisotropy_index": 0.15, "bulk_over_shear_modulus": 2.01, "young_moduli_along_x_y_z_GPa": [116, 122, 168], "linear_compressibilities_along_x_y_z_per_TPa": [3.95, 3.62, 2.6], "longitudinal_sound_speed_km_per_s": 5.72, "transverse_sound_speed_km_per_s": 3.13, "mean_sound_speed_km_per_s": 3.49, "debye_temperature_K": 417, "minimum_lattice_thermal_conductivity_W_per_m_K": 1.1}, "structure": {"cell": {"a": 5.952, "b": 5.962, "c": 19.284, "alpha": 81.7, "beta": 82.42, "gamma": 60.09}, "sites": [["Sr", "1a", 0, 0, 0], ["Sr", "1a", 0.0257, 0.081, 0.8166], ["Sr", "1a", 0.177, 0.2625, 0.402], ["Sr", "1a", 0.2273, 0.3586, 0.2186], ["Sr", "1a", 0.3091, 0.3161, 0.0301], ["Sr", "1a", 0.3882, 0.4441, 0.689], ["Sr", "1a", 0.4734, 0.5877, 0.5004], ["Sr", "1a", 0.5252, 0.6342, 0.3178], ["Sr", "1a", 0.6641, 0.7178, 0.9011], ["Sr", "1a", 0.6924, 0.7954, 0.7183], ["Sr", "1a", 0.8271, 0.8905, 0.5292], ["Sr", "1a", 0.8774, 0.0428, 0.1888], ["Nb", "1a", 0.0281, 0.2454, 0.6093], ["Nb", "1a", 0.342, 0.3997, 0.8596], ["Nb", "1a", 0.6742, 0.6796, 0.1093], ["Nb", "1a", 0.8483, 0.9568, 0.359], ["O", "1a", 0.0065, 0.6797, 0.1093], ["O", "1a", 0.0528, 0.5182, 0.7954], ["O", "1a", 0.0836, 0.0691, 0.2964], ["O", "1a", 0.0968, 0.6719, 0.9236], ["O", "1a", 0.1479, 0.7031, 0.4167], ["O", "1a", 0.1601, 0.0632, 0.529], ["O", "1a", 0.1831, 0.4761, 0.5817], ["O", "1a", 0.2153, 0.1081, 0.6901], ["O", "1a", 0.2337, 0.1548, 0.9126], ["O", "1a", 0.4443, 0.6453, 0.802], ["O", "1a", 0.4863, 0.8041, 0.0288], ["O", "1a", 0.5194, 0.0392, 0.1369], ["O", "1a", 0.5411, 0.5553, 0.1898], ["O", "1a", 0.5443, 0.2005, 0.3047], ["O", "1a", 0.5903, 0.1199, 0.7984], ["O", "1a", 0.6244, 0.8425, 0.422], ["O", "1a", 0.6283, 0.2911, 0.9244], ["O", "1a", 0.6967, 0.5777, 0.6097], ["O", "1a", 0.7522, 0.2404, 0.4214], ["O", "1a", 0.7976, 0.0904, 0.6361], ["O", "1a", 0.9023, 0.32, 0.0817], ["O", "1a", 0.9294, 0.6883, 0.2941]], "relaxed_in": "r²SCAN", "starting_structure": "a calculated one from the Alexandria database"}, "ground_state": {"method": "r²SCAN", "program": "dft", "energy_above_hull_meV_per_atom": 0, "magnetic_order": "none"}, "run_times": {"this_property": ["r²SCAN relaxation in a fixed cell for the elastic constants, 13 runs (38 atoms, 40 k-points): from 52 s (3 steps) to 2.8 min (6 steps) on 16 vCPUs (AMD EPYC), summing to 21 min."]}}